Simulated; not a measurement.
{"property": "the formation energy and dipole of a step, from a vicinal face", "crystal": "hcp Ru", "terrace": "(10-10)", "step": "the step along [0001]", "vicinal_face": "(2-1-10)", "PBEsol_sizes_ang": {"terraces' width": 4.03, "step's period": 4.24, "step's height": 2.33}, "series": ["The step along [0001] on Ru(10-10), by the terraces' width", "The step along [0001] between (10-10) terraces, on the (2-1-10) faces of hcp crystals, by the crystal"], "method": "Plane-wave PAW DFT in VASP 6.6.1, in r²SCAN+rVV10, PBEsol, RPBE and LDA, with the dataset Ru (made for PBE), a cutoff of 400 eV and 0.3 eV of first-order Methfessel–Paxton smearing, from which the energies are extrapolated to none. In rVV10, b is 11.95. PBEsol relaxed the atoms, keeping their symmetry, until no force passed 0.008 eV/Å, with rough real-space projectors and 40 k-points in the whole zone. Each method's energy is a single point on that structure, stretched to the method's own bulk lattice, on 192 k-points in PBEsol and as dense a mesh in the others. Each slab's energy includes a small correction for the truncation of its Ewald sum. The runs have no spin. There is no spin–orbit, zero-point or thermal term. No reconstruction was tried, though some real faces and edges have one.", "definitions": "A vicinal face is a regular staircase of terraces and steps, each one layer high. The step's energy is the face's energy less that of its terraces, for each period or length of step, so it includes the steps' interaction at this spacing. The terraces' part is read from a straight line through the energies of relaxed flat slabs of 3 to 11 layers, whose single points have 936 k-points, at as many Ru atoms for the area projected on the terrace. That fit, and the mean that gives the terrace's work function, weight the thicker slabs more. A layer is a close pair of atomic planes, and the terrace ends in a whole pair. The edge can end at different rows of atoms, and 2 such endings are given, from the lowest in PBEsol up. The dipole is the fall in the work function from the flat terrace's, times the face's area for each period of step and the vacuum's permittivity, and is positive with its positive end outward. Each slab was cut from the bulk crystal with a centre of inversion, so that its two faces are alike, and no atom is held. Lengths are in Å, and atoms are listed from the outermost in. Neighbours are those within 3.15 Å as cut. An atom's move and the mean change in its distances to them are from the slab as cut. Its d centre is the mean energy of its filled d states, relative to the Fermi level.", "known_errors": "This method missed our check against 13 measured step energies, some of which are free energies at high temperature. r²SCAN+rVV10's median error was 17% (PBEsol 11%, LDA 14%, RPBE 41%), within our mark of 20%, but only 61% of clearly different pairs came in the right order, where we asked for 80%. Its eight values on Cu, Ag, Pt and Pb were all within 20%, and two on TiN(100) within 31%. On Nb(110) it was five times the measured value, whose surface probably held oxygen. Its dipoles were 28% under the measured one on Cu(111), and 76% under on Pt(111). In PBEsol tests, steps' energies on Cu(111), Cu(100), Ru(0001), Mo(110) and Ir(111) stayed within ±1.5% in slabs 16 to 24 Å thick. Al's were up to 17% higher at 18 Å than at 24 Å with a denser k-mesh and wider smearing, and their dipoles were up to 3.5 times as large, or of the other sign. From 24 to 36 Å, four of Al's then stayed within ±3%, though their dipoles still moved by 10 to 28%. One on Ir(110) varied by ±9% from 18 to 30 Å, one on Pb(100) by ±10% from 18 to 24 Å, and one on Pb(111) by ±13% from 18 to 36 Å. On wide terraces of Cu and Ag, a k-mesh 1.7 times as dense each way moved them by 1 to 3%. Relaxing in each method moved those on Cu, Ru, Mo and TiN(100) by at most 0.5%. None of 13 steps found a lower structure when shaken in a cell twice as long.", "endings": [{"ending": "the first, in which the atom with fewest neighbours is Ru, with 7", "step_energy_meV_per_period": {"r²SCAN+rVV10": 1173, "PBEsol": 1146, "RPBE": 968, "LDA": 1194}, "step_energy_meV_per_ang": {"r²SCAN+rVV10": 275.8, "PBEsol": 270.5, "RPBE": 225.2, "LDA": 283.0}, "agreement": "The methods agree on its sign, and their range is 20% of their mean.", "changes_in_PBEsol's_energy_per_period_in_numerical_checks": {"a slab about 13 Å thick in place of 18": "+10 meV (1%)", "a k-mesh about 1.25 times as coarse each way": "+1 meV (0%)", "the two flat slabs of the nearest thicknesses in place of the line through all": "+4 meV (0%)"}, "trial_with_spin": "In r²SCAN+rVV10, on the relaxation's k-mesh and begun with 1 μB on each transition-metal atom, the thinner slab kept up to 1.04 μB on an atom, and changed in energy by -94 meV for each period of step, with its terrace and all that lies beneath.", "vicinal_face's_surface_energy_J_per_m2": {"r²SCAN+rVV10": 4.017, "PBEsol": 3.876, "RPBE": 3.114, "LDA": 4.07}, "vicinal_face's_work_function_eV": {"r²SCAN+rVV10": 4.48, "PBEsol": 4.51, "RPBE": 4.24, "LDA": 4.76}, "step_dipole_debye_per_period": {"r²SCAN+rVV10": 0.198, "PBEsol": 0.198, "RPBE": 0.193, "LDA": 0.195}, "change_in_PBEsol's_dipole_on_the_thinner_slab": "+0.005 debye (2%)", "in_PBEsol": {"missing_neighbours_per_period_beyond_the_terraces'": 3.0, "estimate_from_the_terrace's_energy_and_square_roots_of_neighbour_counts_meV_per_period": 1354, "fall_in_the_step's_energy_by_relaxation_meV_per_period": 6, "slab": {"face": "(2-1-10)", "atoms": {"Ru": 24}, "thickness_in_the_terrace's_layers": 8.0, "cell_ang": [[4.235, 0.0, 0.0], [0.0, 4.654, 0.0], [0.0, 0.0, 26.8]], "upper_face's_atoms_that_lack_neighbours": ["Ru at 1.06 1.93 20.69; 7 neighbours; moved by +0.00 -0.01 -0.10; bonds -1.4%; d centre -2.48 eV", "Ru at 3.18 0.39 20.69; 7 neighbours; moved by +0.00 +0.01 -0.10; bonds -1.4%; d centre -2.48 eV", "Ru at 1.06 4.23 19.44; 11 neighbours; moved by +0.00 -0.04 -0.01; bonds -0.8%; d centre -3.27 eV", "Ru at 3.18 2.75 19.44; 11 neighbours; moved by +0.00 +0.04 -0.01; bonds -0.8%; d centre -3.27 eV"]}}}, {"ending": "the second, in which the atom with fewest neighbours is Ru, with 5", "step_energy_meV_per_period": {"r²SCAN+rVV10": 1241, "PBEsol": 1281, "RPBE": 1021, "LDA": 1338}, "step_energy_meV_per_ang": {"r²SCAN+rVV10": 291.8, "PBEsol": 302.5, "RPBE": 237.4, "LDA": 317.2}, "agreement": "The methods agree on its sign, and their range is 26% of their mean.", "changes_in_PBEsol's_energy_per_period_in_numerical_checks": {"a slab about 13 Å thick in place of 18": "-9 meV (1%)", "a k-mesh about 1.25 times as coarse each way": "+1 meV (0%)", "the two flat slabs of the nearest thicknesses in place of the line through all": "+4 meV (0%)"}, "trial_with_spin": "In r²SCAN+rVV10, on the relaxation's k-mesh and begun with 1 μB on each transition-metal atom, the thinner slab kept no moment over 0.05 μB.", "vicinal_face's_surface_energy_J_per_m2": {"r²SCAN+rVV10": 4.071, "PBEsol": 3.986, "RPBE": 3.155, "LDA": 4.188}, "vicinal_face's_work_function_eV": {"r²SCAN+rVV10": 4.21, "PBEsol": 4.24, "RPBE": 3.98, "LDA": 4.49}, "step_dipole_debye_per_period": {"r²SCAN+rVV10": 0.344, "PBEsol": 0.343, "RPBE": 0.332, "LDA": 0.333}, "change_in_PBEsol's_dipole_on_the_thinner_slab": "+0.026 debye (8%)", "in_PBEsol": {"missing_neighbours_per_period_beyond_the_terraces'": 5.0, "estimate_from_the_terrace's_energy_and_square_roots_of_neighbour_counts_meV_per_period": 2312, "fall_in_the_step's_energy_by_relaxation_meV_per_period": 352, "slab": {"face": "(2-1-10)", "atoms": {"Ru": 24}, "thickness_in_the_terrace's_layers": 8.0, "cell_ang": [[4.235, 0.0, 0.0], [0.0, 4.654, 0.0], [0.0, 0.0, 28.1]], "upper_face's_atoms_that_lack_neighbours": ["Ru at 3.18 1.67 21.87; 5 neighbours; moved by +0.00 +0.12 -0.24; bonds -4.2%; d centre -2.54 eV", "Ru at 3.18 3.74 20.82; 9 neighbours; moved by +0.00 -0.13 +0.05; bonds -0.1%; d centre -2.95 eV", "Ru at 1.06 0.77 20.74; 9 neighbours; moved by +0.00 -0.01 -0.03; bonds -0.1%; d centre -2.86 eV", "Ru at 1.06 3.09 19.49; 11 neighbours; moved by +0.00 -0.01 +0.06; bonds +0.1%; d centre -3.18 eV"]}}}], "terrace's_surface_energy_J_per_m2": {"r²SCAN+rVV10": 3.547, "PBEsol": 3.401, "RPBE": 2.714, "LDA": 3.57}, "terrace's_work_function_eV": {"r²SCAN+rVV10": 4.86, "PBEsol": 4.89, "RPBE": 4.6, "LDA": 5.14}, "bulk_lattices_ang": {"r²SCAN+rVV10": {"a": 2.701, "c": 4.253}, "PBEsol": {"a": 2.687, "c": 4.235}, "RPBE": {"a": 2.728, "c": 4.299}, "LDA": {"a": 2.675, "c": 4.219}}, "doubts": ["Some of these results are doubtful; see the notes after them."], "notes_on_the_results": {"doubts": ["Of the first ending: In r²SCAN+rVV10, spin lowers the thinner slab by 94 meV for each period of step, so that method's values, which are without spin, aren't of its lowest state. The other methods weren't tried with spin."]}, "run_times": ["r²SCAN+rVV10 fit of a bulk lattice, in VASP (2 atoms): 517 s on 16 vCPUs (AMD EPYC).", "PBEsol fit of a bulk lattice, in VASP (2 atoms): 189 s on 16 vCPUs (AMD EPYC).", "RPBE fit of a bulk lattice, in VASP (2 atoms): 158 s on 16 vCPUs (AMD EPYC).", "LDA fit of a bulk lattice, in VASP (2 atoms): 156 s on 16 vCPUs (AMD EPYC).", "PBEsol relaxation of a slab, in VASP, 13 runs (6 to 24 atoms): 118 to 2,044 s each on 16 vCPUs (AMD EPYC).", "r²SCAN+rVV10 single point of a slab, in VASP, 15 runs (6 to 24 atoms): 173 to 4,552 s each on 16 vCPUs (AMD EPYC, Intel Xeon).", "PBEsol single point of a slab, in VASP, 15 runs (6 to 24 atoms): 111 to 2,031 s each on 16 vCPUs (AMD EPYC, Intel Xeon).", "RPBE single point of a slab, in VASP, 11 runs (6 to 24 atoms): 86 to 2,739 s each on 16 vCPUs (AMD EPYC).", "LDA single point of a slab, in VASP, 11 runs (6 to 24 atoms): 124 to 2,633 s each on 16 vCPUs (AMD EPYC, Intel Xeon)."]}